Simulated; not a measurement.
{"formula": "Mg2CuAu3", "space_group": "Cmmm", "property": "optical response and colour of a metal", "method": {"name": "r²SCAN", "program": "dft", "known_error": "In our tests on 21 metals, its reflectance near 633 nm missed the measured one by 4 percentage points in the median, but by 19 to 28 in copper, TiN and AuAl₂, and in an earlier test by 38 in VN."}, "notes": ["The spectrum is that of independent particles, without local fields or spin–orbit coupling. The free electrons' damping isn't calculated, but taken as 0.1 eV. The transitions between bands are smeared by 0.1 eV, and their lifetimes, which would smooth peaks and dips, are left out.", "A reflectance is a flat surface's at normal incidence, and the colour is that of its mirror reflection in daylight. They and ε are means over polarisations. The film is free-standing and has that mean ε, and the sunlight is AM1.5G. The sphere is far smaller than the wavelength, and a value for a range is a mean over photon energy.", "r²SCAN puts the filled d bands of Au too high, so any transitions from them begin too low, in a true metal by some tenths of an eV.", "The lowest plasmon is taken as the first energy at which ε₁ rises through zero with an ε₂ under 2, or under 5 if that zero is sharp."], "structure": {"cell": {"a": 4.529, "b": 13.603, "c": 6.381}, "sites": [["Mg", "2a", 0, 0, 0], ["Mg", "2d", 0, 0, 0.5], ["Mg", "4i", 0, 0.3349, 0], ["Cu", "4j", 0, 0.3397, 0.5], ["Au", "4l", 0, 0.5, 0.2529], ["Au", "8n", 0, 0.1729, 0.2652]], "relaxed_in": "r²SCAN", "starting_structure": "a calculated one from the Alexandria database"}, "values": {"unscreened_plasma_energy_of_free_electrons_eV": 7.75, "least_unscreened_plasma_energy_over_polarisations_eV": 7.56, "polarisation_of_plasmon_and_onset": "none, as they are those of the mean ε", "lowest_plasmon_eV": null, "interband_onset_eV": null, "reflectance_percent": {"450 nm": 73, "550 nm": 79, "633 nm": 79, "650 nm": 79}, "permittivity_at_633_nm": {"ε1": -20, "ε2": 14}, "interband_ε2": {"0.5 eV": 61, "0.75 eV": 30, "1 eV": 22, "1.25 eV": 20, "1.5 eV": 20, "2 eV": 13, "3 eV": 5.7, "5 eV": 3.2}, "plasmonic_quality_−ε1/ε2_at_633_nm": 1.4, "colour_CIELAB": {"L*": 91, "a*": -2, "b*": 4, "C*": 4}, "sunlight_absorbed_by_an_opaque_piece_percent": 18, "daylight_through_a_10_nm_film_percent": 27, "width_of_hyperbolic_range_eV": 0.0, "absorption_of_a_small_sphere_in_water_um2_per_um3": {"400 to 700 nm": 16, "700 to 1350 nm": 2.3}, "mean_interband_ε2_from_800_to_2500_nm": 27}, "ground_state": {"method": "r²SCAN", "program": "dft", "energy_above_hull_meV_per_atom": 19, "magnetic_order": "none"}, "notes_on_the_results": {"notes": ["The free electrons' plasma energy is 7.75 eV (8.0 along a, 7.6 along b and 7.7 along c). The mean ε₁ first rises through zero at 7.57 eV, but with an ε₂ of 2.5 that is too damped to count as a plasmon. With such a loss a zero counts only if its width is under a fifth of its energy, and this one's width is more than that energy. The mean ε has no plasmon up to 21 eV.", "Up to 8 eV, the mean ε₂ of the transitions between bands has a local peak of 4.1 at 5.8 eV. It is already over 1 at 0.3 eV, the lowest energy that is looked at, so no onset is given.", "Between 0.5 and 5 eV, a small sphere of it in water absorbs with its most prominent peak at 4.42 eV, where its cross-section for each volume is 135 μm² per μm³ and ε is −2.6 + 2.9i for the polarisation that absorbs most. The sphere's plasmon needs ε₁ near −3.5 and a small ε₂.", "From 7.52 eV to 7.64 eV, ε₁ is negative for one polarisation and positive for another. But to count as hyperbolic it has to be larger in size than ε₂ in both, and no such range is 0.05 eV wide. Within that stretch it comes nearest at 7.57 eV, where ε is 0.00 + 2.5i along a, −0.03 + 2.5i along b and 0.03 + 2.5i along c."]}, "run_times": {"this_property": ["r²SCAN single point with independent-particle optics (12 atoms, 320 k-points, 80-point k-mesh for the optics, 158 bands, k·p interpolation between the k-points): 3.7 min on 4 vCPUs (Intel Xeon)."]}}